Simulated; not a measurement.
{"series": "on amorphous Ta₂O₅ with 4.7 OH per nm²: first M(NMe₂)₄ binds at O–H and loses NMe₂ as HNMe₂; and in this step the grafted group loses NMe₂ as HNMe₂ to another O–H", "what_changes": "the central atom M", "about": "These values are gathered from the members' own records, and the series may have further members that aren't given here. A pair of members is compared in the methods that have both. The methods disagree on it if two put it in opposite orders, each by more than any stated margin, and it's otherwise too close to tell if one is within that margin. Signs are counted likewise. A percentage is null where the mean size is within the margin. Agreement between methods doesn't show that they're right.", "quantities": [{"quantity": "the barrier from the lowest earlier minimum on the surface to the saddle, in eV", "methods_and_checks": ["Plane-wave PAW DFT on slabs in the DFT code, with no zero-point terms. A learned potential proposed the structures, r²SCAN+rVV10 converged them, and any other method is a single point on those. This sort of step missed our check against measurements. Against 4 measured apparent activation energies, of silanes with silica's OH and of water with Al–CH₃, with zero-point terms added, r²SCAN+rVV10 was off by 0.27 eV on average (31% of their mean size), and too low in 2. On the same structures the error was 0.26 eV (30%) in HSE06-D3(BJ), 0.28 eV (33%) in rev-vdW-DF2, 0.48 eV (56%) in RPBE. Of 5 differences over 0.3 eV between those cases, r²SCAN+rVV10 had the right sign in 3, and was off by 0.45 eV (55%) on average. One reference was measured in supercritical CO₂, and one is our slope through two measured rates. No barrier of a metal precursor, or on a nitride, was checked. As a rough test of energies, one molecule's ligand exchanges in r²SCAN+rVV10 released this share of a whole cycle's measured heat, which includes the film's condensation: 72% for Al₂O₃. RPBE has no dispersion term, so can put a state that dispersion binds, as it does a large adsorbed molecule, far too high. The methods' agreement is therefore also counted without it."], "members": [{"member": "Hf", "note": "Its own record lists a doubt. It counts from a metastable form of the surface, which other members may not. Its largest rise ends at a product far above its lowest. It lies at whichever site of one amorphous patch its own search chose, so a difference from another member can be that of their sites.", "r²SCAN+rVV10": 0.79, "HSE06-D3(BJ)": 0.74, "rev-vdW-DF2": 0.74, "RPBE": 0.74, "ωB97M-V": 0.9}, {"member": "Ti", "note": "No saddle was found, and the barrier is unknown."}, {"member": "Zr", "note": "Its own record lists a doubt. A ligand on its prepared surface had taken a further hydrogen. It lies at whichever site of one amorphous patch its own search chose, so a difference from another member can be that of their sites. Its saddle is very loose, or another motion's.", "r²SCAN+rVV10": 0.6, "HSE06-D3(BJ)": 0.47, "rev-vdW-DF2": 0.52, "RPBE": 0.1, "ωB97M-V": 0.61}], "agreement": {"margin": 0.03, "all methods but RPBE": {"on_each_member's_sign": {"agree": 2, "disagree": 0}, "on_each_pair's_order": {"agree": 1, "disagree": 0}}, "all methods": {"on_each_member's_sign": {"agree": 2, "disagree": 0}, "on_each_pair's_order": {"agree": 1, "disagree": 0}}, "HSE06-D3(BJ) against r²SCAN+rVV10": {"on_each_member's_sign": {"agree": 2, "disagree": 0}, "on_each_pair's_order": {"agree": 1, "disagree": 0}, "mean_difference": -0.09, "mean_absolute_difference_as_percent_of_the_mean_size": 12.9, "mean_absolute_difference_in_changes_between_members_as_percent_of_their_mean_size": 42.1}, "rev-vdW-DF2 against r²SCAN+rVV10": {"on_each_member's_sign": {"agree": 2, "disagree": 0}, "on_each_pair's_order": {"agree": 1, "disagree": 0}, "mean_difference": -0.065, "mean_absolute_difference_as_percent_of_the_mean_size": 9.4, "mean_absolute_difference_in_changes_between_members_as_percent_of_their_mean_size": 15.8}, "ωB97M-V against r²SCAN+rVV10": {"on_each_member's_sign": {"agree": 2, "disagree": 0}, "on_each_pair's_order": {"agree": 1, "disagree": 0}, "mean_difference": 0.06, "mean_absolute_difference_as_percent_of_the_mean_size": 8.6, "mean_absolute_difference_in_changes_between_members_as_percent_of_their_mean_size": 52.6}, "RPBE against r²SCAN+rVV10": {"on_each_member's_sign": {"agree": 2, "disagree": 0}, "on_each_pair's_order": {"agree": 1, "disagree": 0}, "mean_difference": -0.275, "mean_absolute_difference_as_percent_of_the_mean_size": 39.6, "mean_absolute_difference_in_changes_between_members_as_percent_of_their_mean_size": 236.8}}}, {"quantity": "the largest rise on the whole way from the reactants to the products, any desorption included, in eV", "methods_and_checks": ["Plane-wave PAW DFT on slabs in the DFT code, with no zero-point terms. A learned potential proposed the structures, r²SCAN+rVV10 converged them, and any other method is a single point on those. This sort of step missed our check against measurements. Against 4 measured apparent activation energies, of silanes with silica's OH and of water with Al–CH₃, with zero-point terms added, r²SCAN+rVV10 was off by 0.27 eV on average (31% of their mean size), and too low in 2. On the same structures the error was 0.26 eV (30%) in HSE06-D3(BJ), 0.28 eV (33%) in rev-vdW-DF2, 0.48 eV (56%) in RPBE. Of 5 differences over 0.3 eV between those cases, r²SCAN+rVV10 had the right sign in 3, and was off by 0.45 eV (55%) on average. One reference was measured in supercritical CO₂, and one is our slope through two measured rates. No barrier of a metal precursor, or on a nitride, was checked. As a rough test of energies, one molecule's ligand exchanges in r²SCAN+rVV10 released this share of a whole cycle's measured heat, which includes the film's condensation: 72% for Al₂O₃. RPBE has no dispersion term, so can put a state that dispersion binds, as it does a large adsorbed molecule, far too high. The methods' agreement is therefore also counted without it."], "members": [{"member": "Hf", "note": "Its own record lists a doubt. It counts from a metastable form of the surface, which other members may not. Its largest rise ends at a product far above its lowest. It lies at whichever site of one amorphous patch its own search chose, so a difference from another member can be that of their sites.", "r²SCAN+rVV10": 1.82, "HSE06-D3(BJ)": 1.83, "rev-vdW-DF2": 1.62, "RPBE": 0.84, "ωB97M-V": 1.86}, {"member": "Ti", "note": "No saddle was found, and the barrier is unknown."}, {"member": "Zr", "note": "Its own record lists a doubt. A ligand on its prepared surface had taken a further hydrogen. It lies at whichever site of one amorphous patch its own search chose, so a difference from another member can be that of their sites.", "r²SCAN+rVV10": 1.18, "HSE06-D3(BJ)": 1.05, "rev-vdW-DF2": 0.99, "RPBE": 0.1, "ωB97M-V": 1.21}], "agreement": {"margin": 0.03, "all methods but RPBE": {"on_each_member's_sign": {"agree": 2, "disagree": 0}, "on_each_pair's_order": {"agree": 1, "disagree": 0}}, "all methods": {"on_each_member's_sign": {"agree": 2, "disagree": 0}, "on_each_pair's_order": {"agree": 1, "disagree": 0}}, "HSE06-D3(BJ) against r²SCAN+rVV10": {"on_each_member's_sign": {"agree": 2, "disagree": 0}, "on_each_pair's_order": {"agree": 1, "disagree": 0}, "mean_difference": -0.06, "mean_absolute_difference_as_percent_of_the_mean_size": 4.7, "mean_absolute_difference_in_changes_between_members_as_percent_of_their_mean_size": 21.9}, "rev-vdW-DF2 against r²SCAN+rVV10": {"on_each_member's_sign": {"agree": 2, "disagree": 0}, "on_each_pair's_order": {"agree": 1, "disagree": 0}, "mean_difference": -0.195, "mean_absolute_difference_as_percent_of_the_mean_size": 13.0, "mean_absolute_difference_in_changes_between_members_as_percent_of_their_mean_size": 1.6}, "ωB97M-V against r²SCAN+rVV10": {"on_each_member's_sign": {"agree": 2, "disagree": 0}, "on_each_pair's_order": {"agree": 1, "disagree": 0}, "mean_difference": 0.035, "mean_absolute_difference_as_percent_of_the_mean_size": 2.3, "mean_absolute_difference_in_changes_between_members_as_percent_of_their_mean_size": 1.6}, "RPBE against r²SCAN+rVV10": {"on_each_member's_sign": {"agree": 2, "disagree": 0}, "on_each_pair's_order": {"agree": 1, "disagree": 0}, "mean_difference": -1.03, "mean_absolute_difference_as_percent_of_the_mean_size": 68.7, "mean_absolute_difference_in_changes_between_members_as_percent_of_their_mean_size": 15.6}}}, {"quantity": "the reaction energy, in eV", "methods_and_checks": ["Plane-wave PAW DFT on slabs in the DFT code, with no zero-point terms. A learned potential proposed the structures, r²SCAN+rVV10 converged them, and any other method is a single point on those. This sort of step missed our check against measurements. Against 4 measured apparent activation energies, of silanes with silica's OH and of water with Al–CH₃, with zero-point terms added, r²SCAN+rVV10 was off by 0.27 eV on average (31% of their mean size), and too low in 2. On the same structures the error was 0.26 eV (30%) in HSE06-D3(BJ), 0.28 eV (33%) in rev-vdW-DF2, 0.48 eV (56%) in RPBE. Of 5 differences over 0.3 eV between those cases, r²SCAN+rVV10 had the right sign in 3, and was off by 0.45 eV (55%) on average. One reference was measured in supercritical CO₂, and one is our slope through two measured rates. No barrier of a metal precursor, or on a nitride, was checked. As a rough test of energies, one molecule's ligand exchanges in r²SCAN+rVV10 released this share of a whole cycle's measured heat, which includes the film's condensation: 72% for Al₂O₃. RPBE has no dispersion term, so can put a state that dispersion binds, as it does a large adsorbed molecule, far too high. The methods' agreement is therefore also counted without it."], "members": [{"member": "Hf", "note": "Its own record lists a doubt. It counts from a metastable form of the surface, which other members may not. Its largest rise ends at a product far above its lowest. It lies at whichever site of one amorphous patch its own search chose, so a difference from another member can be that of their sites.", "r²SCAN+rVV10": 0.45, "HSE06-D3(BJ)": 0.39, "rev-vdW-DF2": 0.26, "RPBE": -1.45, "ωB97M-V": 0.52}, {"member": "Ti", "note": "It lies at whichever site of one amorphous patch its own search chose, so a difference from another member can be that of their sites.", "r²SCAN+rVV10": -0.18, "HSE06-D3(BJ)": -0.4, "rev-vdW-DF2": -0.32, "RPBE": -1.54, "ωB97M-V": -0.26}, {"member": "Zr", "note": "Its own record lists a doubt. A ligand on its prepared surface had taken a further hydrogen. It lies at whichever site of one amorphous patch its own search chose, so a difference from another member can be that of their sites.", "r²SCAN+rVV10": 1.16, "HSE06-D3(BJ)": 1.03, "rev-vdW-DF2": 0.97, "RPBE": -0.53, "ωB97M-V": 1.17}], "agreement": {"margin": 0.03, "all methods but RPBE": {"on_each_member's_sign": {"agree": 3, "disagree": 0}, "on_each_pair's_order": {"agree": 3, "disagree": 0}}, "all methods": {"on_each_member's_sign": {"agree": 1, "disagree": 2}, "on_each_pair's_order": {"agree": 3, "disagree": 0}}, "HSE06-D3(BJ) against r²SCAN+rVV10": {"on_each_member's_sign": {"agree": 3, "disagree": 0}, "on_each_pair's_order": {"agree": 3, "disagree": 0}, "mean_difference": -0.137, "mean_absolute_difference_as_percent_of_the_mean_size": 22.9, "mean_absolute_difference_in_changes_between_members_as_percent_of_their_mean_size": 11.9}, "rev-vdW-DF2 against r²SCAN+rVV10": {"on_each_member's_sign": {"agree": 3, "disagree": 0}, "on_each_pair's_order": {"agree": 3, "disagree": 0}, "mean_difference": -0.173, "mean_absolute_difference_as_percent_of_the_mean_size": 29.1, "mean_absolute_difference_in_changes_between_members_as_percent_of_their_mean_size": 3.7}, "ωB97M-V against r²SCAN+rVV10": {"on_each_member's_sign": {"agree": 3, "disagree": 0}, "on_each_pair's_order": {"agree": 3, "disagree": 0}, "mean_difference": 0.0, "mean_absolute_difference_as_percent_of_the_mean_size": 8.9, "mean_absolute_difference_in_changes_between_members_as_percent_of_their_mean_size": 11.2}, "RPBE against r²SCAN+rVV10": {"on_each_member's_sign": {"agree": 1, "disagree": 2}, "on_each_pair's_order": {"agree": 3, "disagree": 0}, "mean_difference": -1.65, "mean_absolute_difference_as_percent_of_the_mean_size": 276.5, "mean_absolute_difference_in_changes_between_members_as_percent_of_their_mean_size": 40.3}}}]}